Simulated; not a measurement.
{"formula": "Ir2CuSn4", "space_group": "R-3m", "property": "relaxed structure and formation energy", "method": {"name": "r²SCAN", "program": "our DFT code", "known_error": "On alloys and other crystals with few anions or none in our tests, it missed measured formation enthalpies by 0.05 eV per atom and volumes by 1.5% on average. Its competing phases and elements may have used any of our builds. Put on one zero, their energies agreed within 0.13 meV per atom in nine of ten, but about one magnetic run in fifty ended in another state."}, "notes": ["A learned potential took the relaxation's first steps, and DFT finished it. No distortion of lower symmetry was looked for, except any that an order of spins or orbitals brings, so the crystal may be unstable against one.", "The values with spin–orbit coupling rest on a further run, with no atom moved. All the others leave it out. In our tests on six compounds, our DFT code and VASP differed by 0.01 eV per atom on average in the coupling's effect on the formation energy.", "The hull is built from a list of measured and predicted phases of these elements, in the same method. Most of those were relaxed by a learned potential and then loosely by DFT, which in a few left the potential's cell as it was.", "In our tests the cohesive energies of 22 transition metals missed by 0.4 eV per atom on average, and a compound carries its elements' errors in proportion.", "The states at the Fermi level are averaged over about 0.1 eV.", "A label such as Sn1 counts that element's sites, in the structure's order.", "The formation energy is relative to fcc Ir, fcc Cu and grey Sn.", "Our list of phases has no other structure of this formula, so none was compared.", "r²SCAN puts grey tin, the reference for Sn, about 0.1 eV per atom too far below white tin, the metal (against the real difference in Mehl et al., arXiv:2010.07168). So a metal's formation energy can be about 0.1 eV too high for each Sn atom, as our fit to measured intermetallics also finds, with a wide scatter. That changes its energy above the hull only where elemental Sn is a competing phase."], "values": {"formation_energy_eV_per_atom": -0.192, "energy_above_hull_meV_per_atom": 64, "cohesive_energy_eV_per_atom": 4.65, "band_gap_eV": 0.0, "states_at_fermi_level_per_eV_per_atom": 0.37, "unenhanced_sommerfeld_coefficient_mJ_per_K2_per_mol_of_atoms": 0.88, "density_g_per_cm3": 10.79, "volume_Å3_per_atom": 20.28, "magnetic_order": "none", "formation_energy_with_spin_orbit_eV_per_atom": -0.181, "band_gap_with_spin_orbit_eV": 0.0, "states_at_fermi_level_with_spin_orbit_per_eV_per_atom": 0.38, "dimensions_of_bonding": 3, "is_polar": false, "nearest_neighbours_Å": {"Ir–Cu": 2.6, "Ir–Sn": 2.67}, "neighbours": {"Ir": "1 Cu at 2.60 Å and 7 Sn (3 at 2.67, 3 at 2.75 and 1 at 2.84 Å)", "Cu": "2 Ir at 2.60 Å and 6 Sn at 2.80 Å", "Sn1": "4 Ir (3 at 2.67 and 1 at 2.84 Å) and 6 Sn (3 at 3.04 and 3 at 3.36 Å)", "Sn2": "3 Ir at 2.75 Å, 3 Cu at 2.80 Å and 3 Sn at 3.36 Å"}, "lowest_mixture_of_other_formulas": [{"formula": "IrSn2", "space_group": "Fm-3m", "share_of_atoms": 0.857, "formation_energy_eV_per_atom": -0.298, "structure_is_from": "the Materials Project"}, {"formula": "Cu", "share_of_atoms": 0.143}], "energy_above_that_mixture_meV_per_atom": 64}, "structure": {"cell": {"a": 4.247, "c": 27.265}, "sites": [["Ir", "6c", 0, 0, 0.0953], ["Cu", "3a", 0, 0, 0], ["Sn", "6c", 0, 0, 0.1996], ["Sn", "6c", 0, 0, 0.3828]], "relaxed_in": "r²SCAN", "before_relaxation": {"source": "a calculated one from the Alexandria database", "space_group": "R-3m", "cell": {"a": 4.3, "c": 27.528}, "sites": [["Ir", "6c", 0, 0, 0.0951], ["Cu", "3a", 0, 0, 0], ["Sn", "6c", 0, 0, 0.1999], ["Sn", "6c", 0, 0, 0.3836]]}}, "notes_on_the_results": {"notes": ["No lower state came from starting with parallel spins."]}, "run_times": {"relaxation_and_ground_state": ["The learned potential PET-MAD, first guess at the structure, which DFT may not use (7 atoms): 10 s on 4 vCPUs (AMD EPYC).", "Our DFT code, r²SCAN single point, 5 runs (7 atoms): from 8 s (81 k-points, spin-polarised) to 18 s (338 k-points, spin-polarised, light settings) on 4 vCPUs, summing to 64 s.", "Our DFT code, r²SCAN relaxation (7 atoms, 338 k-points, 6 steps): 16 s on 4 vCPUs (AMD EPYC).", "Our DFT code, r²SCAN single point with band energies (7 atoms, 392 k-points, bands at 180 k-points): 25 s on 4 vCPUs (Intel Xeon).", "Our DFT code, r²SCAN single point with density of states (7 atoms, 196 k-points, 1,568-point k-mesh for the density of states): 17 s on 4 vCPUs (AMD EPYC).", "Our DFT code, r²SCAN+SOC single point with density of states (7 atoms, 196 k-points, 1,568-point k-mesh for the density of states): 17 s on 16 vCPUs (AMD EPYC).", "Together these used 13 vCPU-minutes."]}}